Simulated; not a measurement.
{"film": "amorphous In–Ga–Zn oxide (In:Ga:Zn = 3:2:1)", "defect": "an oxygen vacancy", "method": "Plane-wave PAW DFT in VASP 6.6.1, with the potentials In_d, Ga_d_GW, Zn, O and H, at 450 eV, in a periodic amorphous cell of about 72 metal atoms, made self-consistent at the one k-point (¼, ¼, ¼). Each run begins with a rough one in PBEsol, which in a charged cell gives a BRMIX warning, as it starts from neutral atoms. Every run is a single point at a structure that r²SCAN relaxed in our DFT code, in a cell that a learned potential had quenched. A defect's structure is a minimum from a search about one site. It needn't be the lowest there, nor its charge the stable one. The cell has one defect for about 100 O, and a uniform background cancels any charge. Its O are matched to the perfect film's by the least movement, which also names any vacant site, and a distance from the defect is from the nearest of that site and its H. The O K edge is the absorption of X-rays by one O's 1s electron, in the dipole approximation, as the mean of three polarisations. The cell is made self-consistent, without spin, with a whole 1s electron or half of one taken from that O and from the cell, in the meta-GGA r²SCAN or LAK. With that density held, the empty levels are found at four special k-points. A line's energy is its level, plus the cost in total energy of the whole hole in the same functional, plus one constant for each method, which puts crystalline ZnO's highest peak at 537.6 eV, the median of seven published spectra, which span 1.1 eV. Lines are Gaussians, 1 eV wide at half height, and there are no vibrations or excitations of a second electron. Everything is for 528 to 548 eV. The edge is where the cross-section first reaches 0.25 Mb, the mean energy is weighted by it, and a peak is a maximum that stands out by 3% of the highest. An initial-state shift is the depth of r²SCAN's 1s level with no hole, less the mean in the perfect cell. For that, the levels of the half of the atoms that lie furthest from the defect are aligned with the perfect cell's. The O is the hydroxyl's, or at a vacancy the one within 4 Å whose level the vacancy changes most, up or down. It's compared with the O at the same site of the perfect film. A film's spectrum would be the mean over all its O. The initial-state shifts aren't corrected for the charged defect's periodic images or background. In, Ga and Zn count as bonded to O within 2.65, 2.35 and 2.5 Å, and to H within 2.45, 2.2 and 2.25, and H to O within 1.3.", "film's_making": "The film is modelled by 8 cubic, periodic and stoichiometric cells of 174 atoms, with no surface and no hydrogen of their own. A learned potential cooled each from a melt, at 10 K/ps from 1,900 to 700 K, at no pressure. r²SCAN relaxed the cells to zero pressure, though a cube keeps a shear stress of about 1 GPa, and aged them: it put a vacancy (neutral, and +2) or a proton at each O, or a hydride beside each metal atom, relaxed, undid that and relaxed again, and kept any form that was over 0.04 eV lower with no O–O or metal–metal bond. A wider search can still find lower ones. A sputtered or ALD film isn't made so, and its structure may differ.", "known_errors": "At three sites in r²SCAN with a whole hole, a 3×3×3 mesh in place of the four k-points changed the cross-section by 1% on average, and moved the edge and peaks by at most 0.1 eV, though a faint peak can come or go. No larger cell was tried, and no second code has repeated a spectrum.", "lab_check": "Six measured peaks of crystalline β-Ga₂O₃, In₂O₃ and Mg(OH)₂ were compared with our nearest ones. On the scale that we had fixed beforehand, from the highest peaks of ZnO and MgO, r²SCAN's with a whole hole were 1.0 eV off on average, or 30% of the peaks' spacing, which misses our bar of 15%. That matched different peaks of MgO, so after seeing the spectra we set the scale here on ZnO alone. On it the miss is 0.5 eV (15%) with a whole hole in either functional, which is no fresh test. Half a hole does as well on the oxides, but gives no separate first peak in the hydroxide. The heights weren't checked, and we found no measured spectrum of a film like these or of a defect.", "series": "O K edges: oxygen vacancies in amorphous In–Ga–Zn oxide (In:Ga:Zn = 3:2:1)", "cell": {"name": "cell 6, site 150", "atoms_with_no_defect": "In36 Ga24 Zn12 O102", "side_Å": 13.09, "film's_density_g/cm³": 6.15}, "charge": "+2", "metals_about_the_vacant_site_in_the_perfect_film": "InGaZn", "atoms_within_4_Å_of_the_defect_or_described_below,_by_their_numbers_in_this_cell,_xyz_in_Å": "the vacant site: 0.00 0.00 0.00; O 94: 0.21 2.02 -0.09; Ga 59: -0.81 1.19 -1.50; Zn 64: 1.48 -1.37 -0.58; In 5: 0.82 1.18 1.67; O 86: 1.94 -0.45 1.12; O 106: -1.37 -1.91 0.08; O 153: -1.75 -0.27 -2.04; O 171: -2.71 0.84 0.92; O 128: 0.65 1.40 -2.58; O 115: -0.68 0.51 2.97; Ga 44: -2.80 -1.02 0.91; Ga 46: -1.59 -2.14 -1.99; O 141: 0.27 -2.42 -2.29; O 93: 3.08 -0.53 -1.30; O 162: -2.02 2.57 -1.43; O 124: 1.77 -3.18 0.01; In 7: 2.18 2.46 -1.56; Zn 66: 1.92 -1.84 2.64; In 19: -0.50 -3.52 1.25; O 117: 0.07 -2.42 2.89; Ga 47: -2.25 1.50 2.63; In 11: -1.18 3.69 0.29", "O": "atom 94", "is": "the most changed O within 4 Å", "neighbours_(and_how_many_O_each_metal_has)": "Ga at 1.93 Å (4 O), In at 2.04 Å (4 O), In at 2.20 Å (5 O), In at 2.50 Å (5 O)", "from_the_defect_Å": 2.03, "in_the_perfect_film": "In at 2.06 Å (5 O), In at 2.07 Å (6 O), In at 2.13 Å (5 O)", "moved_from_there_Å": 0.83, "initial-state_shift_in_r²SCAN_eV": 1.12, "of_which_the_change_from_the_perfect_film_eV": 1.45, "absorption_in_the_perfect_film": {"cross-section_in_Mb_at_every_0.5_eV_from_528_eV": {"r²SCAN, whole hole": "0.00 0.00 0.00 0.00 0.01 0.03 0.11 0.26 0.55 0.87 0.98 0.93 0.78 0.62 0.51 0.53 0.59 0.64 0.62 0.62 0.69 0.73 0.71 0.68 0.64 0.56 0.50 0.45 0.41 0.41 0.40 0.40 0.36 0.32 0.28 0.27 0.27 0.29 0.29 0.29 0.31", "r²SCAN, half a hole": "0.00 0.00 0.00 0.01 0.03 0.08 0.15 0.29 0.51 0.77 0.98 1.04 0.91 0.69 0.61 0.64 0.71 0.74 0.71 0.75 0.81 0.84 0.87 0.86 0.77 0.70 0.64 0.58 0.55 0.53 0.51 0.48 0.43 0.37 0.32 0.32 0.33 0.33 0.31 0.33 0.37", "LAK, whole hole": "0.00 0.00 0.00 0.00 0.01 0.04 0.11 0.27 0.57 0.85 0.94 0.90 0.78 0.62 0.51 0.54 0.59 0.63 0.60 0.59 0.65 0.70 0.69 0.66 0.62 0.54 0.48 0.42 0.39 0.40 0.39 0.39 0.35 0.31 0.28 0.27 0.27 0.29 0.29 0.29 0.31"}, "peaks_in_eV_(and_Mb)": {"r²SCAN, whole hole": "533.0 (0.99), 536.6 (0.64), 538.6 (0.74)", "r²SCAN, half a hole": "533.4 (1.05), 539.2 (0.87)", "LAK, whole hole": "533.0 (0.94), 536.5 (0.63), 538.7 (0.70)"}, "edge_eV": {"r²SCAN, whole hole": 531.48, "r²SCAN, half a hole": 531.39, "LAK, whole hole": 531.45}, "mean_energy_eV": {"r²SCAN, whole hole": 538.24, "r²SCAN, half a hole": 538.42, "LAK, whole hole": 538.22}}, "absorption_with_the_defect": {"cross-section_in_Mb_at_every_0.5_eV_from_528_eV": {"r²SCAN, whole hole": "0.00 0.00 0.00 0.00 0.00 0.00 0.03 0.09 0.22 0.59 1.15 1.46 1.22 0.86 0.71 0.62 0.52 0.54 0.61 0.63 0.59 0.53 0.54 0.50 0.44 0.43 0.44 0.44 0.42 0.40 0.40 0.42 0.39 0.39 0.41 0.41 0.44 0.47 0.45 0.44 0.45", "r²SCAN, half a hole": "0.00 0.00 0.00 0.00 0.00 0.01 0.04 0.12 0.29 0.58 1.03 1.34 1.30 1.13 1.01 0.80 0.65 0.70 0.77 0.78 0.70 0.68 0.64 0.55 0.53 0.53 0.51 0.50 0.48 0.49 0.53 0.51 0.48 0.47 0.45 0.48 0.51 0.49 0.50 0.51 0.48", "LAK, whole hole": "0.00 0.00 0.00 0.00 0.00 0.01 0.04 0.11 0.25 0.66 1.19 1.40 1.14 0.85 0.71 0.60 0.51 0.52 0.57 0.58 0.55 0.50 0.51 0.47 0.41 0.40 0.41 0.40 0.40 0.39 0.40 0.42 0.40 0.39 0.41 0.42 0.45 0.47 0.44 0.43 0.45"}, "peaks_in_eV_(and_Mb)": {"r²SCAN, whole hole": "533.5 (1.46), 537.5 (0.63)", "r²SCAN, half a hole": "533.6 (1.36), 537.3 (0.79), 543.1 (0.53)", "LAK, whole hole": "533.4 (1.40), 537.4 (0.58)"}, "edge_eV": {"r²SCAN, whole hole": 532.05, "r²SCAN, half a hole": 531.91, "LAK, whole hole": 532.0}, "mean_energy_eV": {"r²SCAN, whole hole": 538.6, "r²SCAN, half a hole": 538.7, "LAK, whole hole": 538.58}}, "change_from_the_perfect_film_eV": {"edge": {"r²SCAN, whole hole": 0.58, "r²SCAN, half a hole": 0.53, "LAK, whole hole": 0.55}, "mean energy": {"r²SCAN, whole hole": 0.36, "r²SCAN, half a hole": 0.28, "LAK, whole hole": 0.35}}, "run_times": ["r²SCAN ground state, with core levels and field gradients, in VASP, 2 runs (173 to 174 atoms): 539 to 574 s each on 16 vCPUs (Intel Xeon).", "r²SCAN single point with a core hole, and its absorption at that density, in VASP, 2 runs (173 to 174 atoms): 2,313 to 2,798 s each on 16 vCPUs (AMD EPYC).", "r²SCAN single point with half a core hole, and its absorption at that density, in VASP, 2 runs (173 to 174 atoms): 2,251 to 2,587 s each on 16 vCPUs (AMD EPYC).", "LAK single point with a core hole, and its absorption at that density, in VASP, 2 runs (173 to 174 atoms): 2,650 to 2,959 s each on 16 vCPUs (AMD EPYC).", "LAK ground state, with core levels and field gradients, in VASP, 2 runs (173 to 174 atoms): 640 to 831 s each on 16 vCPUs (AMD EPYC)."]}